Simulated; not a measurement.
{"formula": "TiFeIr6", "space_group": "P4/mmm", "property": "relaxed structure and formation energy", "method": {"name": "r²SCAN", "program": "dft", "known_error": "On magnetic metals in our tests, it missed measured formation enthalpies by 0.08 eV per atom and volumes by 2% on average. Its competing phases and elements may have used any of our builds. Put on one zero, their energies agreed within 0.13 meV per atom in nine of ten, but about one magnetic run in fifty ended in another state."}, "notes": ["A learned potential took the relaxation's first steps, and DFT finished it. No distortion of lower symmetry was looked for, except any that an order of spins or orbitals brings, so the crystal may be unstable against one.", "The values with spin–orbit coupling rest on a further run, with no atom moved and the spins started along c. All the others leave it out.", "The hull is built from a list of measured and predicted phases of these elements, in the same method. Most of those were relaxed by a learned potential and then loosely by DFT, which in a few left the potential's cell as it was.", "In our tests the cohesive energies of 22 transition metals missed by 0.4 eV per atom on average, and a compound carries its elements' errors in proportion.", "The states at the Fermi level are averaged over about 0.1 eV.", "A label such as Ir1 counts that element's sites, in the structure's order.", "The formation energy is relative to ω-Ti (lower in r²SCAN than its usual form), ferromagnetic bcc Fe and fcc Ir.", "Our list of phases has no other structure of this formula, so none was compared.", "r²SCAN puts the magnetic metals Cr, Fe and Co too low in energy beside many of their compounds, so one that has been made can seem unstable, most of all where that element is among its competing phases. In our tests, the formation energies of CoSb, Co₂P, Zr₂Co, HfCo₂, FeGe, FeSi and Cr₃Si lay about 0.1 to 0.2 eV per atom above measured ones, but those of Pt's alloys with Cr or Fe (CrPt₃, FePt, FePt₃ and Fe₃Pt) lay about as far below.", "r²SCAN can give a metal moments that are too large, or that the real one lacks, and can choose the wrong order."], "structure": {"cell": {"a": 5.422, "c": 3.825}, "sites": [["Ti", "1a", 0, 0, 0], ["Fe", "1c", 0.5, 0.5, 0], ["Ir", "2f", 0, 0.5, 0], ["Ir", "4k", 0.254, 0.254, 0.5]], "relaxed_in": "r²SCAN", "before_relaxation": {"source": "a calculated one from the Alexandria database", "space_group": "P4/mmm", "cell": {"a": 5.46, "c": 3.845}, "sites": [["Ti", "1a", 0, 0, 0], ["Fe", "1c", 0.5, 0.5, 0], ["Ir", "2f", 0, 0.5, 0], ["Ir", "4k", 0.2531, 0.2531, 0.5]]}}, "values": {"formation_energy_eV_per_atom": -0.431, "energy_above_hull_meV_per_atom": 19, "cohesive_energy_eV_per_atom": 6.94, "band_gap_eV": 0.0, "states_at_fermi_level_per_eV_per_atom": 0.73, "unenhanced_sommerfeld_coefficient_mJ_per_K2_per_mol_of_atoms": 1.72, "density_g_per_cm3": 18.56, "volume_Å3_per_atom": 14.06, "magnetic_order": "antiferromagnetic", "kind_of_order_is_decided_in_this_method": true, "net_moment_μB_per_formula_unit": 0.0, "formation_energy_with_spin_orbit_eV_per_atom": -0.431, "band_gap_with_spin_orbit_eV": 0.0, "states_at_fermi_level_with_spin_orbit_per_eV_per_atom": 0.75, "dimensions_of_bonding": 3, "is_polar": false, "nearest_neighbours_Å": {"Ir–Ir": 2.67, "Fe–Ir": 2.69, "Ti–Ir": 2.71}, "neighbours": {"Ti": "12 Ir (4 at 2.71 and 8 at 2.73 Å) [cuboctahedron]", "Fe": "12 Ir (8 at 2.69 and 4 at 2.71 Å) [cuboctahedron]", "Ir1": "8 Ir at 2.71 Å, 2 Ti at 2.71 Å and 2 Fe at 2.71 Å [cuboctahedron]", "Ir2": "8 Ir (2 at 2.67, 4 at 2.71 and 2 at 2.75 Å), 2 Fe at 2.69 Å and 2 Ti at 2.73 Å [cuboctahedron]"}, "shortest_distances_of_other_pairs_Å": {"Ti–Ti": 3.83, "Fe–Fe": 3.83, "Ti–Fe": 3.83}, "lowest_mixture_of_other_formulas": [{"formula": "TiIr7", "space_group": "Fm-3m", "share_of_atoms": 0.5, "formation_energy_eV_per_atom": -0.409, "structure_is_from": "Alexandria"}, {"formula": "FeIr", "space_group": "Pm-3m", "share_of_atoms": 0.25, "formation_energy_eV_per_atom": -0.2, "structure_is_by_analogy": true}, {"formula": "TiIr3", "space_group": "Pm-3m", "share_of_atoms": 0.25, "formation_energy_eV_per_atom": -0.782, "structure_is_from": "the Materials Project"}], "energy_above_that_mixture_meV_per_atom": 19}, "run_times": {"relaxation_and_ground_state": ["The learned potential PET-OMat, first guess at the structure, which DFT may not use (8 atoms): 15 s on 4 vCPUs (Intel Xeon).", "r²SCAN single point, 9 runs: from 6 s (8 atoms, 350 k-points, light settings) to 30 s (8 atoms, 896 k-points, spin-polarised) on 4 vCPUs, summing to 2.6 min.", "r²SCAN single point, 4 runs (spin-polarised): from 12 s (16 atoms, 192 k-points, light settings) to 30 s (16 atoms, 448 k-points) on 16 vCPUs (AMD EPYC), summing to 84 s.", "r²SCAN relaxation, 4 runs (spin-polarised): from 8 s (8 atoms, 320 k-points, 5 steps) to 18 s (16 atoms, 180 k-points, 5 steps) on 16 vCPUs (AMD EPYC), summing to 52 s.", "r²SCAN single point with band energies (16 atoms, 448 k-points, bands at 195 k-points, spin-polarised): 76 s on 16 vCPUs (AMD EPYC).", "r²SCAN single point with density of states (16 atoms, 108 k-points, 864-point k-mesh for the density of states, spin-polarised): 21 s on 16 vCPUs (AMD EPYC).", "r²SCAN+SOC single point with density of states (16 atoms, 108 k-points, 864-point k-mesh for the density of states): 1.9 min on 16 vCPUs (AMD EPYC).", "Together these used 1.7 vCPU-hours."]}}